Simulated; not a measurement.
{"formula": "CaYPd5Ge2", "space_group": "P4/mmm", "property": "plasma frequency and Fermi velocity", "method": {"name": "r²SCAN", "program": "The DFT code and BoltzTraP2 26.3.1", "known_error": "In our tests on 28 metals, its plasma frequencies missed the measured ones by 13% in the median and were mostly too high, most of all in the magnets Fe and FeSn, at 1.7 and 2.6 times the measured."}, "notes": ["BoltzTraP2 interpolated the bands from 798 irreducible k-points. The sums over the Fermi surface are at 300 K, without spin–orbit coupling. The plasma frequency is Drude's, unscreened. All electrons are taken to have one mean free path λ, which isn't calculated. Correlations that make electrons heavier are left out."], "values": {"plasma_frequency_eV": 4.33, "rms_fermi_velocity_1e5_m_per_s": 5.0, "resistivity_times_mean_free_path_1e-16_ohm_m2": 14.4, "lowest_plasma_frequency_eV": 4.32, "highest_plasma_frequency_eV": 4.34, "resistivity_times_mean_free_path_along_best_axis_1e-16_ohm_m2": 13.8, "resistivity_times_mean_free_path_along_worst_axis_1e-16_ohm_m2": 15.8}, "structure": {"cell": {"a": 4.235, "c": 8.921}, "sites": [["Ca", "1a", 0, 0, 0], ["Y", "1b", 0, 0, 0.5], ["Pd", "1c", 0.5, 0.5, 0], ["Pd", "4i", 0, 0.5, 0.2273], ["Ge", "2h", 0.5, 0.5, 0.3625]], "relaxed_in": "r²SCAN", "starting_structure": "a calculated one from the Alexandria database"}, "ground_state": {"method": "r²SCAN", "program": "dft", "energy_above_hull_meV_per_atom": 71, "magnetic_order": "none"}, "notes_on_the_results": {"notes": ["The plasma frequency is 4.32 eV in the ab plane and 4.34 along c, with a root mean square of 4.33. On their own k-mesh, these sums have 0.51 states per eV and atom at the Fermi level.", "The resistivity times λ is 13.8 × 10⁻¹⁶ Ω m² in the ab plane and 15.8 along c, with a harmonic mean of 14.4."]}, "run_times": {"this_property": ["r²SCAN single point with band energies, 2 runs (9 atoms, 294 k-points): 32 s (bands at 60 k-points) and 47 s (bands at 126 k-points) on 4 vCPUs (Intel Xeon).", "r²SCAN single point with band energies, 5 runs (9 atoms, 294 k-points): from 11 s (bands at 312 k-points) to 29 s (bands at 320 k-points) on 16 vCPUs, summing to 93 s.", "BoltzTraP2, band interpolation and Boltzmann transport, 4 runs (9 atoms, 6 bands): from 6 s (60 irreducible k-points) to 11 s (798 irreducible k-points) on 4 vCPUs (Intel Xeon), summing to 31 s.", "Together these used 32 vCPU-minutes."]}}